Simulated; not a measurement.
{"formula": "Hf3Cr2Ga6", "space_group": "Pmmn", "property": "plasma frequency and Fermi velocity", "method": {"name": "r²SCAN", "program": "The DFT code and BoltzTraP2 26.3.1", "known_error": "In our tests on 28 metals, its plasma frequencies missed the measured ones by 13% in the median and were mostly too high, most of all in the magnets Fe and FeSn, at 1.7 and 2.6 times the measured."}, "notes": ["BoltzTraP2 interpolated the bands from 1194 irreducible k-points. The sums over the Fermi surface are at 300 K, without spin–orbit coupling. The plasma frequency is Drude's, unscreened. All electrons are taken to have one mean free path λ, which isn't calculated. Correlations that make electrons heavier are left out.", "These are the figures of the magnetic order that is given, and can change much with that order.", "The remaining notes are on the crystal's structure and ground state.", "r²SCAN can give a metal moments that are too large, or that the real one lacks, and can choose the wrong order."], "values": {"plasma_frequency_eV": 1.98, "rms_fermi_velocity_1e5_m_per_s": 2.25, "resistivity_times_mean_free_path_1e-16_ohm_m2": 30.5, "lowest_plasma_frequency_eV": 1.85, "highest_plasma_frequency_eV": 2.1, "resistivity_times_mean_free_path_along_best_axis_1e-16_ohm_m2": 25.6, "resistivity_times_mean_free_path_along_worst_axis_1e-16_ohm_m2": 37.3}, "structure": {"origin_choice": 2, "cell": {"a": 5.373, "b": 8.762, "c": 7.786}, "sites": [["Hf", "2a", 0.25, 0.25, 0.2341], ["Hf", "4e", 0.25, 0.5319, 0.6417], ["Cr", "4c", 0, 0, 0], ["Ga", "2a", 0.25, 0.25, 0.8726], ["Ga", "2b", 0.25, 0.75, 0.9167], ["Ga", "4e", 0.25, 0.558, 0.2728], ["Ga", "4f", 0.0092, 0.25, 0.551]], "relaxed_in": "r²SCAN", "starting_structure": "a calculated one from the Materials Project"}, "ground_state": {"method": "r²SCAN", "program": "dft", "energy_above_hull_meV_per_atom": 0, "magnetic_order": "antiferromagnetic"}, "notes_on_the_results": {"notes": ["The plasma frequency is 2.10 eV along a, 1.98 along b and 1.85 along c, with a root mean square of 1.98. On their own k-mesh, these sums have 0.49 states per eV and atom at the Fermi level.", "The resistivity times λ is 25.6 × 10⁻¹⁶ Ω m² along a, 30.8 along b and 37.3 along c, with a harmonic mean of 30.5."]}, "run_times": {"this_property": ["r²SCAN single point with band energies, 9 runs (22 atoms, 240 k-points, spin-polarised): from 74 s (bands at 72 k-points) to 3.5 min (bands at 398 k-points) on 16 vCPUs (AMD EPYC), summing to 25 min.", "BoltzTraP2, band interpolation and Boltzmann transport, 4 runs (22 atoms, 16 bands): from 3 s (72 irreducible k-points) to 6 s (1,194 irreducible k-points) on 4 vCPUs (AMD EPYC), summing to 16 s.", "Together these used 6.6 vCPU-hours."]}}